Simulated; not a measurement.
{"formula": "Pd7Cu4In", "space_group": "P-1", "property": "electric field gradients and quadrupole couplings", "method": {"name": "r²SCAN", "program": "our DFT code", "known_error": "In our tests on 74 crystals, 83 quadrupole couplings of various elements lay typically 10% from the measured ones, and within 25% four times in five, though small ones can be far off."}, "notes": ["The gradients are for atoms at rest. Vzz is the tensor's principal value of largest size. A coupling is the size of eQVzz/h, for the isotope's tabulated quadrupole moment Q (Stone, IAEA, INDC(NDS)-0833, 2021). A site's number counts its element's sites in the structure's order.", "Spin–orbit coupling is left out, which can move the gradients at and beside In. In our tests it moved some heavy elements' by next to nothing, and Bi's in Bi₂Se₃ by over half."], "caution": "Some of these results are doubtful; see the notes after them.", "values": {"sites": {"Pd1": {"Vzz_1e21_V_per_m2": 5.27, "asymmetry": 0.57, "isotope": "105Pd", "quadrupole_coupling_size_MHz": 84.1, "highest_NQR_line_MHz": 23.9}, "Pd2": {"Vzz_1e21_V_per_m2": -3.47, "asymmetry": 0.87, "isotope": "105Pd", "quadrupole_coupling_size_MHz": 55.4, "highest_NQR_line_MHz": 15.0}, "Pd3": {"Vzz_1e21_V_per_m2": 1.35, "asymmetry": 0.33, "isotope": "105Pd", "quadrupole_coupling_size_MHz": 21.6, "highest_NQR_line_MHz": 6.34}, "Pd4": {"Vzz_1e21_V_per_m2": 2.52, "asymmetry": 0.09, "isotope": "105Pd", "quadrupole_coupling_size_MHz": 40.2, "highest_NQR_line_MHz": 12.0}, "Cu1": {"Vzz_1e21_V_per_m2": 0.99, "asymmetry": 0.49, "Vzz_axis": "at 73° to its shortest bond (to Pd)", "isotope": "63Cu", "quadrupole_coupling_size_MHz": 5.27, "highest_NQR_line_MHz": 2.74}, "Cu2": {"Vzz_1e21_V_per_m2": 1.78, "asymmetry": 0.24, "Vzz_axis": "at 82° to its shortest bond (to Pd)", "isotope": "63Cu", "quadrupole_coupling_size_MHz": 9.49, "highest_NQR_line_MHz": 4.79}, "In": {"Vzz_1e21_V_per_m2": 4.68, "asymmetry": 0.44, "isotope": "115In", "quadrupole_coupling_size_MHz": 87.5, "highest_NQR_line_MHz": 14.3}}}, "structure": {"cell": {"a": 4.745, "b": 5.434, "c": 7.185, "alpha": 76.99, "beta": 71.9, "gamma": 88.93}, "sites": [["Pd", "1a", 0, 0, 0], ["Pd", "2i", 0.1708, 0.4161, 0.3428], ["Pd", "2i", 0.3242, 0.8365, 0.6584], ["Pd", "2i", 0.4955, 0.2457, 0.9979], ["Cu", "2i", 0.1676, 0.9167, 0.3324], ["Cu", "2i", 0.3449, 0.3281, 0.6598], ["In", "1c", 0, 0.5, 0]], "relaxed_in": "r²SCAN", "starting_structure": "a calculated one from the Alexandria database"}, "ground_state": {"method": "r²SCAN", "program": "our DFT code", "energy_above_hull_meV_per_atom": 49, "magnetic_order": "none"}, "notes_on_the_results": {"notes": ["At Cu1, a coarser mesh of k-points changes the gradient by 8%.", "By Löwdin's projections, Cu1's d orbitals hold 9.78 electrons, and dxy + dx²−y² − (dxz + dyz)/2 − dz² is 0.00, with z along the axis of Vzz; Cu2's d orbitals hold 9.79 electrons, and dxy + dx²−y² − (dxz + dyz)/2 − dz² is +0.01, with z along the axis of Vzz. These counts move charge from anions to cations, so they compare only between sites with like neighbours, and to about 0.03 electron. A positive imbalance makes Vzz more positive, but uneven p orbitals, which aren't counted, often outweigh it.", "The gradient at Pd1, Pd2, Pd3 and Pd4 is what is left of large parts that cancel. In our repeats of gradients over 0.3 × 10²¹ V/m² that passed our other checks, our DFT code's and VASP's sizes differed by over a quarter at 3 of 36 sites of Pd and 12 of 55 of Pt.", "At Pd1, Pd2, Pd3, Pd4 and In, a coarser mesh of k-points may change the gradient by up to a quarter, or by 0.04 × 10²¹ V/m² where it is small.", "Where the asymmetry is near 1, Vzz's sign and axis say little."]}, "run_times": {"this_property": ["Our DFT code, r²SCAN single point with electric field gradients, 2 runs (12 atoms): 37 s (540 k-points) and 77 s (1,232 k-points) on 16 vCPUs (AMD EPYC).", "Our DFT code, r²SCAN single point (12 atoms, 540 k-points): 61 s on 16 vCPUs (AMD EPYC).", "Together these used 47 vCPU-minutes."]}}